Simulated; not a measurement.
{"formula": "Sc2Ni2Zn", "space_group": "C2/c", "property": "optical response and colour of a metal", "method": {"name": "r²SCAN", "program": "dft", "known_error": "In our tests on 21 metals, its reflectance near 633 nm missed the measured one by 4 percentage points in the median, but by 19 to 28 in copper, TiN and AuAl₂, and in an earlier test by 38 in VN."}, "notes": ["The spectrum is that of independent particles, without local fields or spin–orbit coupling. The free electrons' damping isn't calculated, but taken as 0.1 eV. The transitions between bands are smeared by 0.1 eV, and their lifetimes, which would smooth peaks and dips, are left out.", "A reflectance is a flat surface's at normal incidence, and the colour is that of its mirror reflection in daylight. They and ε are means over polarisations. The film is free-standing and has that mean ε, and the sunlight is AM1.5G. The sphere is far smaller than the wavelength, and a value for a range is a mean over photon energy.", "The lowest plasmon is taken as the first energy at which ε₁ rises through zero with an ε₂ under 2, or under 5 if that zero is sharp. The strongest peak of energy loss can lie far higher. Over 8 eV ε₁ often grazes zero, so the plasmon can be many eV wide, and another zero could have counted. Its energy hasn't been tested against measurement."], "values": {"unscreened_plasma_energy_of_free_electrons_eV": 3.24, "least_unscreened_plasma_energy_over_polarisations_eV": 2.61, "polarisation_of_plasmon_and_onset": "in the direction in which the crystal conducts best", "lowest_plasmon_eV": 13.48, "interband_onset_eV": null, "reflectance_percent": {"450 nm": 52, "550 nm": 55, "633 nm": 55, "650 nm": 55}, "permittivity_at_633_nm": {"ε1": -2.5, "ε2": 18}, "interband_ε2": {"0.5 eV": 86, "0.75 eV": 51, "1 eV": 38, "1.25 eV": 29, "1.5 eV": 25, "2 eV": 18, "3 eV": 13, "5 eV": 7.5}, "plasmonic_quality_−ε1/ε2_at_633_nm": 0.14, "colour_CIELAB": {"L*": 79, "a*": 0, "b*": 2, "C*": 2}, "sunlight_absorbed_by_an_opaque_piece_percent": 39, "daylight_through_a_10_nm_film_percent": 25, "width_of_hyperbolic_range_eV": 0.0, "absorption_of_a_small_sphere_in_water_um2_per_um3": {"400 to 700 nm": 17, "700 to 1350 nm": 5.3}, "mean_interband_ε2_from_800_to_2500_nm": 41}, "structure": {"cell": {"a": 8.894, "b": 4.987, "c": 7.365, "beta": 106.04}, "sites": [["Sc", "8f", 0.1475, 0.1573, 0.1472], ["Ni", "8f", 0.1362, 0.3581, 0.5037], ["Zn", "4e", 0, 0.6683, 0.25]], "relaxed_in": "r²SCAN", "starting_structure": "a calculated one from the Alexandria database"}, "ground_state": {"method": "r²SCAN", "program": "dft", "energy_above_hull_meV_per_atom": 23, "magnetic_order": "none"}, "notes_on_the_results": {"notes": ["The free electrons' plasma energy is 3.24 eV (3.7 perpendicular to the ab plane, 3.3 along b and 2.6 along a). The plasmon is given for light polarised in the direction in which the crystal conducts best. With the transitions between bands, the lowest plasmon lies at 13.48 eV, where that polarisation's ε₁ rises through zero and ε₂, with the free electrons' part, is 0.66.", "For light polarised in the direction in which the crystal conducts best, the ε₂ of the transitions between bands is already over 1 at 0.3 eV, the lowest energy that is looked at, so no onset is given. A clear window, in which it stays under 1 just above the plasmon, is looked for only where the plasmon lies under 5 eV.", "At 633 nm, depending on the polarisation, the reflectance runs from 52 to 58%, a contrast of 6 points.", "The absorption of a small sphere of it in water has no strong, clear peak between 0.5 and 5 eV, but rises to 70 μm² per μm³ by 5 eV. The sphere's plasmon needs ε₁ near −3.5 and a small ε₂.", "From 0.51 eV to 0.92 eV, ε₁ is negative for one polarisation and positive for another, and that is the widest of several such stretches. But to count as hyperbolic it has to be larger in size than ε₂ in both, and no such range is 0.05 eV wide. Within that stretch it comes nearest at 0.68 eV, where ε is −48 + 64i perpendicular to the ab plane and 4.6 + 60i along a.", "The remaining notes are on the crystal's structure and ground state.", "The crystal lies 23 meV per atom above another structure of this formula, one from OQMD in space group Immm."]}, "run_times": {"this_property": ["r²SCAN single point with independent-particle optics (10 atoms, 405 k-points, 160 bands, k·p interpolation between the k-points): 94 s on 16 vCPUs (Intel Xeon)."]}}